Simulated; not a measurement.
{"property": "XPS core-level shifts at a defect", "host": "wurtzite GaN", "formula": "GaN", "space_group": "P6_3mc", "defect": "Ru on a site of Ga", "symbol": "Ru_Ga(+1)", "charge": 1, "series": ["Core-level shifts of the host's atoms around a guest on a site of Ga in wurtzite GaN"], "method": "Every value is calculated by DFT, and not measured, in the plane-wave PAW program VASP 6.6.1. The cell has 156 sites, on a lattice from r²SCAN in our DFT code, with one mean-value k-point, a cutoff of 410 eV, a finer grid for the density than usual and the PAW files Ga_d_GW, N and Ru_pv. The start is the lowest state of this charge in an earlier search of many sites, shapes and spins, in r²SCAN and HSE06. Its relaxation is in the meta-GGA r²SCAN, as a closed shell. That state's bonds, charges and core levels are used to choose at most three atoms, within 5.5 Å of the defect. On that structure, r²SCAN, the screened hybrid HSE06 and the GGA PBEsol give each one's binding energy as the difference of two total energies (ΔSCF), without and with a whole core hole. Its electron leaves the cell, the valence electrons relax, and the atoms and the other core electrons are held. The hole has no spin, and there is no spin–orbit coupling. Such an energy holds a constant of the PAW file, so only its shift is given, from a reference in the same supercell. Our own code aligns each cell with the perfect one by its far atoms' core levels, and takes out the potential of a charged defect's images, as Kumagai and Oba's point charges (Phys. Rev. B 89, 195205) in the crystal's calculated static permittivity. Bader charges are from critic2, with the smooth valence density summed in the whole density's basins, so they can differ from all-electron ones. The warm-ups start from neutral atoms' density, which in a charged cell draws a harmless warning from VASP's mixer (BRMIX).", "definitions": "A positive shift is to a higher binding energy. It's that between two peaks of one sample, with one Fermi level, in the limit of few defects. A defect that moves the Fermi level also moves all the peaks together, which isn't counted. A charged defect's own potential is counted, with no screening by free carriers or by a nearby defect of the other sign. The initial-state part is from the Kohn–Sham core level in the ground state, and the screening part is the rest, which is negative where the electrons screen the hole better than at the reference. The final state is the one that an SCF with a closed shell reached, and there are no satellites, widths or intensities. Few atoms lie beside a dilute defect, so a shift doesn't show that its peak could be seen. A small v is a vacancy.", "lab_check": "This method missed its lab check, whose mark was a mean miss of 25%. On 36 shifts of a host's atom with one or two known bonds changed, r²SCAN's mean miss was 0.63 eV, or 56% of the measured shifts' mean size (59% in HSE06 and 52% in PBEsol). Of the 34 that were measured at 0.3 eV or more, it gave 33 the right sign and 1 almost no shift, but it gave the smaller shift of Si–H in silicon the wrong sign. All are lines of O, C, Si, Ge or As, so no metal's line was checked, and none was measured at a lone defect in a bulk crystal. They are of the same bond at a surface, at an interface or in a film, where its strain, screening and charge differ. Our shift was too large in 13 of the 14 where our defect was charged (mostly O–H), and too small in 15 of the 22 where it was neutral. On 6 shifts between two forms of a guest, mostly in heavily doped or implanted samples, r²SCAN's mean miss was 2.55 eV (89%), with every sign right. Most of that miss is from two shifts in SiO₂ between forms of opposite charge, which it made about 2.5 times too large.", "known_error": "In our tests in r²SCAN, a cell about twice as large moved 35 shifts at 16 charged defects by a mean 0.02 eV (1.5% of their mean size) and at most 0.08, and 12 shifts at 6 neutral ones by a mean 0.04 eV (6%) and at most 0.15, at a deep defect in silicon. A cutoff of 600 eV with harder PAW files for the light elements moved 20 shifts by a mean 0.01 eV (0.7%). Like atoms' core levels in the perfect cells differ by up to 0.04 eV, and mostly by under 0.01, so a shift of under 0.1 eV means little. Searching 47 defects again, with three times the random moves, found a state that was over 0.1 eV lower at 5 of their 154 stable charges (3%), all in oxides.", "notes": ["Ru's own line isn't given, as this defect is the reference for Ru's other forms in this crystal."], "lines": [{"line": "N 1s", "atom": "N3", "which": "the N whose bonds the defect changes most, or one of several such, which is on or near a site of its own, 1.9 Å from the nearest part of the defect", "neighbours_in_r²SCAN": "1 Ru at 1.95 Å and 3 Ga at 1.98 to 1.99 Å", "Bader_charge_in_r²SCAN_e": -1.4, "against": "the line of N in the perfect crystal", "shift_eV": {"r²SCAN": 0.82, "HSE06": 0.85, "PBEsol": 0.82}, "agreement_between_methods": "The three methods agree on the sign. They span 0.03 eV, or 4% of their mean size.", "parts_in_r²SCAN_eV": {"initial_state": 1.15, "screening": -0.33}, "alignment_and_images_included_in_r²SCAN_eV": 0.36, "reference_sites_in_r²SCAN": [{"neighbours": "4 Ga at 1.95 Å", "Bader_charge_e": -1.61}]}, {"line": "Ga 2p", "atom": "Ga11", "which": "of the Ga at and around the defect, the one with the largest initial-state shift, which is on or near a site of its own, 3.2 Å from the nearest part of the defect", "neighbours_in_r²SCAN": "4 N at 1.93 to 1.98 Å", "Bader_charge_in_r²SCAN_e": 1.61, "against": "the line of Ga in the perfect crystal", "shift_eV": {"r²SCAN": 0.39, "HSE06": 0.42, "PBEsol": 0.38}, "agreement_between_methods": "The three methods agree on the sign. They span 0.04 eV, or 10% of their mean size.", "parts_in_r²SCAN_eV": {"initial_state": 0.47, "screening": -0.08}, "alignment_and_images_included_in_r²SCAN_eV": 0.35, "reference_sites_in_r²SCAN": [{"neighbours": "4 N at 1.95 Å", "Bader_charge_e": 1.61}]}], "structure_in_r²SCAN": {"shape": "One Ru lies on a 4-fold site of Ga, with 4 N at 1.95 to 1.99 Å.", "largest_force_eV_per_Å": 0.02, "triplet_above_the_closed_shell_at_this_structure_and_k_point_eV": 1.1, "nearest_and_most_shifted_atoms": {"columns": "atom, x, y and z (Å from the defect's middle), Bader charge (e), and initial-state shift (eV; Ga 2p and N 1s) from its own site in the perfect crystal, or for one of the defect's own atoms from its reference", "rows": ["Ru1 0.000 0.000 0.000 +1.24 –", "N2 -1.611 0.928 -0.576 -1.40 +1.15", "N3 -0.001 -1.859 -0.574 -1.40 +1.15", "N4 1.612 0.928 -0.576 -1.40 +1.15", "N5 0.000 -0.001 1.994 -1.42 +1.03", "N6 0.001 0.000 -3.144 -1.61 +0.50", "Ga7 1.608 0.926 -2.561 +1.61 +0.46", "Ga8 -1.606 0.927 -2.563 +1.61 +0.46", "Ga9 0.000 -1.856 -2.562 +1.61 +0.46", "Ga10 -1.597 2.796 0.084 +1.61 +0.47", "Ga11 1.597 2.796 0.084 +1.61 +0.47", "Ga12 3.221 -0.017 0.084 +1.61 +0.46", "Ga13 -3.221 -0.017 0.085 +1.61 +0.47", "Ga14 1.623 -2.783 0.084 +1.61 +0.47", "Ga15 -1.626 -2.783 0.085 +1.61 +0.47", "Ga16 -1.609 0.928 2.661 +1.61 +0.41"]}, "primitive_cell_Å": ["3.1839 0.0000 0.0000", "-1.5920 2.7574 0.0000", "0.0000 0.0000 5.1846"], "supercell_matrix": [[3, -1, 1], [-2, -3, 2], [1, -2, -2]], "nearest_image_Å": 12.6}, "run_times": ["r²SCAN relaxation in VASP, with core levels and a triplet's single point (156 atoms): 1,014 s on 16 vCPUs (AMD EPYC).", "r²SCAN relaxation of the perfect cell in VASP, with core levels (156 atoms): 701 s on 16 vCPUs (AMD EPYC).", "r²SCAN single point in VASP, and its Bader charges in critic2, 2 runs (156 atoms): 605 to 808 s each on 16 vCPUs (AMD EPYC).", "r²SCAN single points without a core hole and with each, in VASP, from a semilocal warm-up, 3 runs (156 atoms): 970 to 2,491 s each on 16 vCPUs (AMD EPYC, Intel Xeon).", "HSE06 single point without a core hole, in VASP, from a semilocal warm-up, 2 runs (156 atoms): 3,015 to 3,077 s each on 16 vCPUs (AMD EPYC).", "HSE06 single point with a core hole, in VASP, from a semilocal warm-up, 4 runs (156 atoms): 1,786 to 2,613 s each on 16 vCPUs (AMD EPYC, Intel Xeon).", "PBEsol single points without a core hole and with each, in VASP, from a semilocal warm-up, 3 runs (156 atoms): 486 to 920 s each on 16 vCPUs (AMD EPYC).", "PBEsol single point without a core hole, in VASP, from a semilocal warm-up (156 atoms): 181 s on 16 vCPUs (Intel Xeon)."]}